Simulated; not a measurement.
{"material": "amorphous W₅₀Ni₂₅P₂₅", "nominal_atomic_percent": {"Ni": 25.0, "P": 25.0, "W": 50.0}, "how_its_cells_were_made": "The learned potential PET-MAD-S 1.6 cooled 6 melts of about 96 atoms (starting temperature 2500 to 2700 K) at 27 to 30 K/ps, with its pressure corrected to DFT's, to 45% of their starting temperature, and then to 300 K in a few ps. VASP, in r²SCAN at one k-point, without spin, then relaxed each glass's atoms and volume at 0 K. So fast a quench leaves more disorder than a real glass has, and the composition may really crystallise or unmix.", "cell": "Number 2 of 6. One cell's values scatter about the glass's.", "atoms_in_the_cell": {"Ni": 24, "P": 24, "W": 48}, "structure": {"method": "A learned potential's quench, relaxed in r²SCAN by VASP.", "cubic_cell_side_angstrom": 10.964, "positions_angstrom": {"Ni": [[3.58, 0.44, 2.18], [4.09, 4.49, 9.67], [0.65, 1.49, 0.51], [7.7, 8.1, 3.05], [7.06, 5.23, 6.32], [10.23, 0.29, 7.59], [0.6, 7.31, 4.96], [2.27, 4.32, 8.12], [3.4, 6.59, 8.23], [2.48, 5.81, 6.07], [9.19, 8.42, 4.9], [1.61, 9.38, 4.02], [8.35, 5.48, 10.13], [5.97, 3.98, 4.34], [4.08, 3.11, 1.05], [9.8, 8.89, 7.06], [0.09, 9.61, 8.87], [4.4, 7.0, 10.39], [6.17, 9.53, 4.62], [3.61, 5.47, 1.27], [8.59, 1.59, 4.67], [7.62, 2.85, 2.84], [3.03, 1.1, 10.84], [7.39, 9.79, 0.99]], "P": [[1.04, 9.28, 6.11], [2.98, 7.03, 4.37], [8.69, 4.17, 7.37], [1.73, 5.93, 9.64], [4.97, 6.88, 6.74], [1.34, 10.81, 10.1], [8.22, 0.52, 10.78], [3.39, 7.66, 1.18], [1.31, 1.01, 6.38], [8.27, 10.25, 4.03], [0.68, 4.74, 6.68], [5.45, 5.25, 2.58], [1.56, 4.7, 1.93], [0.23, 7.87, 0.68], [8.28, 7.15, 8.43], [7.92, 6.58, 4.74], [5.3, 2.59, 10.36], [10.33, 2.96, 10.55], [5.84, 10.13, 2.47], [4.31, 0.03, 9.26], [4.56, 2.05, 5.98], [10.68, 2.21, 4.05], [6.55, 8.39, 10.31], [4.52, 2.39, 3.06]], "W": [[5.54, 6.91, 4.39], [6.09, 6.24, 8.75], [1.12, 7.44, 7.53], [9.85, 6.41, 3.17], [10.64, 4.53, 8.78], [2.45, 10.37, 7.82], [3.92, 8.97, 3.18], [6.63, 3.72, 8.7], [6.91, 2.48, 6.38], [8.6, 7.56, 0.69], [7.07, 8.14, 6.65], [10.48, 10.82, 5.04], [3.44, 4.71, 3.89], [2.27, 8.45, 9.74], [2.09, 2.58, 2.86], [7.88, 5.27, 1.89], [4.66, 4.39, 6.81], [1.47, 6.98, 2.55], [7.94, 2.94, 0.28], [3.15, 0.51, 4.73], [8.95, 0.75, 2.18], [8.75, 4.12, 4.7], [6.1, 1.25, 1.26], [3.89, 2.2, 8.4], [1.94, 9.62, 1.26], [6.6, 0.88, 9.05], [10.13, 3.34, 2.02], [1.89, 3.69, 10.67], [5.98, 4.94, 0.19], [7.89, 10.76, 6.49], [6.16, 1.07, 4.16], [8.98, 2.04, 8.69], [4.93, 8.75, 8.55], [0.5, 4.67, 4.36], [10.36, 2.58, 6.39], [8.37, 9.62, 9.05], [10.08, 10.0, 0.28], [10.63, 5.45, 0.5], [5.87, 7.44, 1.54], [1.14, 1.94, 8.78], [9.69, 6.35, 6.5], [4.64, 9.72, 0.31], [10.34, 9.05, 2.75], [2.41, 3.11, 5.75], [10.37, 7.3, 9.41], [3.74, 8.83, 5.84], [0.7, 0.43, 2.74], [5.23, 10.83, 6.8]]}}, "density": {"method": "The volume that VASP's r²SCAN gave after the learned potential's quench.", "known_error": "Against 31 measured amorphous metals it was 3% high on average, and its root-mean-square error in a change was 9%.", "g_per_cm3": 13.8}, "resistivity": {"method": "Calculated by the Kubo–Greenwood formula, in r²SCAN without spin, by our plane-wave PAW DFT code, at 500 eV on a shifted 3×3×3 mesh. The formula's delta function is broadened to a half-width of 0.1 eV at 1/e of its height. The conductivity is averaged over the axes. The structure is VASP's relaxed one, with no thermal motion, so the temperature enters only by the Fermi function. Spin–orbit coupling, localisation beyond the cell, and a real sample's impurities, voids and surfaces are left out.", "known_error": "It narrowly missed our bar on 93 measured amorphous metals with under 40% of Mn, Fe and Co. It was about 10% low on average, and the root-mean-square error of the logarithm was 26% (32% among films), against 53% for one constant. By a split made afterwards, the 71 that are based on transition metals give 21% against 28%, with 83% of clearly different pairs in the right order, where our bar is 85%. All ten that measure over 300 µΩ cm came out at 0.4 to 0.7 of that. Only one of the 93 held nitrogen, and none was a boride or phosphide of an early transition metal.", "cautions": ["Some of these results are doubtful; see the notes after them."], "at_300_k_microohm_cm": 181.0, "at_other_broadenings_microohm_cm": {"0.05 eV": 180.0, "0.2 eV": 169.0, "0.4 eV": 160.0}, "notes_on_the_results": {"cautions": ["In this cell, the program found no broadening at which the conductivity is level at 300 K.", "Among the checked alloys that were calculated at 100 to 200 µΩ cm, one constant did as well as this method (22%), so a small difference from another such alloy may not be real."]}}, "density_of_states": {"method": "Our sums over the same levels, in r²SCAN without spin, by our plane-wave PAW DFT code, each broadened by exp(−x²/s²) with s = 0.15 eV, and counting both spins.", "known_error": "It wasn't checked against measurements. A measured Sommerfeld coefficient is larger than the bare one, by the electrons' coupling to vibrations and spins.", "at_the_fermi_level_per_ev_and_atom": 0.58}, "run_times": ["r²SCAN ground state and Kubo–Greenwood sums in our DFT code (96 atoms): 191 s on 16 vCPUs (AMD EPYC)."]}